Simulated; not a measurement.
{"compound": "Al(C14H28NSi3)(Et)2", "formula": "C18H38AlNSi3", "g_per_mol": 379.7, "ligands_with_charges_guessed_from_their_bond_lengths": {"C14H28NSi3": "C[Si](C)(C)[C-]([Si](C)(C)C)[Si](C)(C)c1ccccn1, bound by 1 C and 1 N", "Et": "C[CH2-], bound by 1 C"}, "crystal": "The start is a measured structure (at 173 K, 2005, doi:10.1021/om050426s; COD 4061618). As it's used here, it's in P-1 and is made of molecules, with 2 C18H38AlNSi3 in a primitive cell.", "method": "Plane-wave PAW DFT in VASP 6.6.1, at 520 eV, without spin–orbit coupling. rev-vdW-DF2 relaxed the crystal, with its cell and in its starting symmetry unless a mode at Γ proved clearly unstable, and the free molecule. r²SCAN-D4, r²SCAN+rVV10 and, in all but the dearest crystals, PBE0-D4 are single points on those structures. The compound is taken to stay this crystal and to evaporate whole: melting, other crystal forms, the loss of a ligand and decomposition weren't calculated, so a value doesn't show that it can be sublimed. Each molecule is in a cube that keeps it over 9 Å from its images, with a dipole correction. The crystal's k-mesh is 2×2×1 for its energies, in a primitive cell of 8.6×8.9×17.2 Å, and repeats over at least 10.5 Å for its relaxation. PBE0's exact exchange is cut off at 7 Å in both phases. No larger or smaller molecule was tried in the vapour. Its vibrations weren't calculated, so it has no vapour pressure, and the crystal's stability is untested.", "known_errors": ["In a check against measurements, rev-vdW-DF2 met our marks for enthalpies and temperatures, but missed our mark for changes between like compounds. They're mostly halides, carbonyls, cyclopentadienyls and β-diketonates, with no amide or alkoxide. Some vibrations, single points and gases' shapes were redone after its first scores.", "On 69 measured crystals the enthalpy's mean error was 13% in rev-vdW-DF2, 13% in r²SCAN-D4, 19% in r²SCAN+rVV10 and 11% in PBE0-D4, with biases of +8%, +3%, +17% and +3%. Part of that is the measurements', as two of one compound differ by 13% on average, in the 39 that have several. In rev-vdW-DF2 the change between 92 like pairs was off by 14 kJ/mol (81% of its mean size), with the right sign in 40 of the 53 changes of 10 kJ/mol or more.", "On 29, the kelvins at which a measured pressure is reached were off by 8%, 12%, 8% and 12%, in that order of methods, and the pressures by a mean 1.0, 1.6, 1.0 and 1.7 powers of ten. For the 16 metal-organics, hypothetical packings included, log10 of the calculated pressure over the measured one averaged +1.2, +1.9, +0.1 and +2.4, and 9 M(acac)3's entropies of sublimation were 12 to 20% too high, which r²SCAN+rVV10's high enthalpies offset.", "Hypothetical packings were off by 24% in 25 enthalpies and 15% in 6 temperatures, in rev-vdW-DF2. The worst temperature, ZrBr4's, was off by -44%.", "A second DFT program, our DFT code, repeated 44 early crystals' static energies on the same structures. It differed by a mean 1.5% in r²SCAN+rVV10, but was always lower in rev-vdW-DF2: by 4 to 7% for compounds with carbon, and by up to 18% for halides.", "In small crystals, 680 eV (six tested) or finer grids (five) moved the static energies by 0.6% at most. Another 3 Å on the least vacuum and the mesh's least repeat (eleven) moved them by up to 0.3%, or 2% in SbI3. A larger cell for the vibrations moved six crystals' entropies by up to 1.6%, and their lowest optical modes by up to 7%, but in 39 whose first cell had forces of over 0.04 eV/Å it moved the entropy by up to 6%, and in 17 of those a low mode by 10 to 58%. ", "For a random 30 early molecules of over 35 atoms, a longer search of the gas's shapes, from another seed, gained at most 0.6 kJ/mol (0.3% of the static energy). "], "spin": {"net_unpaired_electrons": "0", "about": "No other spin of the crystal's own molecule was calculated."}, "sublimation": [{"change": "Al(C14H28NSi3)(Et)2, crystal → Al(C14H28NSi3)(Et)2, gas", "static_energy_kJ_per_mol": {"rev-vdW-DF2": 138.2, "r²SCAN-D4": 123.8, "r²SCAN+rVV10": 139.1, "PBE0-D4": 119.5, "range": "19.6 kJ/mol, 15% of their mean size"}, "enthalpy_at_298_K_kJ_per_mol_guessed_as_2RT_less": {"rev-vdW-DF2": 133.3, "r²SCAN-D4": 118.8, "r²SCAN+rVV10": 134.1, "PBE0-D4": 114.6, "range": "19.5 kJ/mol, 16% of their mean size"}}], "parts_of_the_first_static_energy_kJ_per_mol": {"parting_the_rigid_molecules_in_rev-vdW-DF2": 143.2, "their_relaxing_in_the_gas_in_rev-vdW-DF2": -5.0, "the_D4_term_of_r²SCAN-D4": 83.1, "the_D4_term_of_PBE0-D4": 128.9}, "in_rev-vdW-DF2": {"mean_bonds_Å": {"measured": {"Al–N": 2.004, "Al–C": 2.018}, "relaxed_crystal": {"Al–N": 2.012, "Al–C": 2.022}, "gas": {"Al–N": 2.025, "Al–C": 2.019}}, "crystal": {"density_g_per_cm3": 1.116, "short_contacts_between_molecules_Å": {"C···H": 2.69, "H···H": 2.19, "C···C": 3.6}, "space_group": "P-1", "hall_symbol": "-P 1", "cell_Å_and_degrees": [8.647, 8.884, 17.112, 80.995, 75.642, 62.643], "fractional_sites": "Si 0.5848 0.4997 0.2902; Si 0.1860 0.7173 0.2991; Si 0.3773 0.8432 0.3867; Al 0.4780 0.8324 0.1928; N 0.6011 0.6208 0.1300; C 0.7855 0.3160 0.0535; C 0.7370 0.4698 0.0082; C 0.7408 0.3178 0.1376; C 0.6446 0.6197 0.0486; C 0.6478 0.4723 0.1757; C 0.7906 0.8962 0.1052; C 0.2367 0.1882 0.1434; C 0.6771 0.8921 0.1895; C 0.3054 0.0011 0.1259; C 0.5300 0.3195 0.3376; C 0.8038 0.4535 0.3146; C 0.2033 0.6208 0.2039; C 0.1082 0.5929 0.3878; C 0.9970 0.9383 0.2994; C 0.2444 0.7949 0.4845; C 0.5928 0.8055 0.4130; C 0.2587 0.0801 0.3652; C 0.4030 0.7207 0.2999; H 0.8581 0.1958 0.0234; H 0.7697 0.4742 0.9423; H 0.7779 0.1988 0.1743; H 0.6033 0.7434 0.0159; H 0.9011 0.9264 0.1061; H 0.7109 0.9909 0.0633; H 0.8524 0.7724 0.0772; H 0.1481 0.2777 0.1031; H 0.3479 0.2218 0.1369; H 0.1609 0.2162 0.2057; H 0.7645 0.8011 0.2298; H 0.6207 0.0169 0.2164; H 0.3781 0.9827 0.0621; H 0.1917 0.9735 0.1283; H 0.6474 0.1974 0.3231; H 0.4192 0.3199 0.3169; H 0.4937 0.3240 0.4040; H 0.9023 0.3294 0.2906; H 0.7996 0.4441 0.3799; H 0.8519 0.5483 0.2865; H 0.0742 0.6236 0.2042; H 0.3043 0.4874 0.1994; H 0.2362 0.6925 0.1490; H 0.0933 0.4900 0.3666; H 0.9772 0.6765 0.4223; H 0.1994 0.5348 0.4302; H 0.8831 0.9310 0.2850; H 0.9527 0.9920 0.3593; H 0.0317 0.0270 0.2546; H 0.2398 0.8675 0.5325; H 0.3079 0.6591 0.5033; H 0.1065 0.8281 0.4816; H 0.5613 0.9015 0.4558; H 0.6894 0.8193 0.3604; H 0.6588 0.6798 0.4428; H 0.2552 0.1469 0.4154; H 0.1206 0.1229 0.3595; H 0.3276 0.1227 0.3096"}, "gas": {"Al(C14H28NSi3)(Et)2": {"search": "The learned potential OrbMol-v2 relaxed 56 shaken starts, with any groups turned, and no other isomer tried. DFT relaxed the shape that it has in the crystal's start, and the potential's lowest. The second ended lower, by 1.2 kJ/mol.", "ligand_atoms_at_bonding_distance": "Al has 3 C and 1 N", "dipole_D": 5.5, "structure_Å": "Si 1.159 -1.285 0.254; Si 1.013 1.700 1.049; Si 1.668 0.881 -1.900; Al -1.313 0.217 -0.551; N -1.513 -1.126 0.952; C -1.626 -3.085 2.912; C -2.770 -2.361 2.573; C -0.430 -2.808 2.252; C -2.674 -1.390 1.584; C -0.380 -1.815 1.269; C -3.432 -1.381 -1.873; C -2.890 2.627 -1.262; C -2.027 -0.803 -2.121; C -2.582 1.688 -0.079; C 2.654 -1.525 1.383; C 1.300 -2.621 -1.077; C 0.226 1.139 2.683; C 2.844 2.024 1.424; C 0.302 3.422 0.690; C 1.008 0.056 -3.466; C 1.622 2.733 -2.277; C 3.501 0.405 -1.789; C 0.719 0.431 -0.330; H -1.668 -3.852 3.688; H -3.725 -2.540 3.067; H 0.479 -3.357 2.506; H -3.535 -0.791 1.282; H -3.424 -2.149 -1.080; H -3.861 -1.860 -2.770; H -4.146 -0.600 -1.558; H -3.292 2.067 -2.122; H -1.986 3.147 -1.624; H -3.627 3.409 -1.011; H -1.351 -1.611 -2.453; H -2.076 -0.104 -2.978; H -3.533 1.210 0.231; H -2.263 2.278 0.798; H 3.579 -1.222 0.867; H 2.759 -2.593 1.639; H 2.587 -0.955 2.320; H 1.419 -3.601 -0.586; H 2.175 -2.467 -1.727; H 0.404 -2.667 -1.713; H -0.872 1.078 2.608; H 0.462 1.888 3.458; H 0.593 0.166 3.044; H 3.415 1.125 1.692; H 2.905 2.727 2.273; H 3.349 2.503 0.570; H 1.100 4.120 0.393; H -0.461 3.434 -0.098; H -0.163 3.824 1.606; H 0.947 -1.039 -3.396; H 1.690 0.301 -4.299; H 0.008 0.429 -3.736; H 2.109 2.901 -3.252; H 2.153 3.344 -1.533; H 0.591 3.115 -2.352; H 4.024 0.751 -2.697; H 3.651 -0.685 -1.726; H 4.002 0.862 -0.922"}}}, "run_times": ["r²SCAN single point on a molecule, to choose its spin, in VASP (61 atoms): 72 s on 16 vCPUs (AMD EPYC).", "rev-vdW-DF2 relaxation of a crystal and its cell in VASP (122 atoms): 545 s on 16 vCPUs (Intel Xeon).", "single points on a crystal, up to r²SCAN+rVV10, in VASP (122 atoms): 322 s on 16 vCPUs (Intel Xeon).", "single points on a crystal, up to PBE0, in VASP (122 atoms): 1,657 s on 16 vCPUs (AMD EPYC).", "rev-vdW-DF2 single point on a molecule in its crystal's shape, in VASP (61 atoms): 188 s on 16 vCPUs (AMD EPYC).", "a search of a molecule's shapes, with the learned potential OrbMol-v2 (61 atoms): 448 s on 8 vCPUs (AMD EPYC).", "rev-vdW-DF2 relaxation of a molecule in VASP, 2 runs (61 atoms): 766 to 890 s each on 16 vCPUs (AMD EPYC).", "single points on a molecule, up to r²SCAN+rVV10, in VASP (61 atoms): 532 s on 16 vCPUs (AMD EPYC).", "single points on a molecule, up to PBE0, in VASP (61 atoms): 287 s on 16 vCPUs (AMD EPYC)."]}